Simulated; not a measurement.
{"formula": "Sr2Pd3Al9", "space_group": "C2/c", "property": "orbital make-up of the electronic states", "method": {"name": "r²SCAN, with Löwdin's projections of the states", "program": "our DFT code", "known_error": "In our tests on 61 crystals, our DFT code and VASP agreed within 0.05 eV on a centre and 1 point on a share nine times in ten, but another choice of orbitals often changes a share by 10 to 60% of itself, and typically moves a centre by 0.1 eV, or by 0.3 for an early metal's d and 0.7 for a metal's p."}, "notes": ["Our DFT code projects the states on free atoms' orbitals, made orthogonal by Löwdin's method, and our own script averages over energy, so counts and shares are approximate.", "A shell's centre is the mean energy of the middle 80% of its filled states, over all its element's atoms, and its marks are the means around their 10% and 90% points. Its count includes its share of the bonds, so a formally empty shell has one too.", "Energies are from the Fermi level, and states are counted down to −12 eV, or −17 for Al 3p. A shell may have gaps between its marks, so its centre is a mean and needn't be a level. Weight in a distant band can pull a mark far out, and the centre too.", "Densities of states are of both spins, and are converged to about 5%, except beside narrow peaks and in dips. Those at the Fermi level are averaged over about 0.1 eV, so beside a steep edge they take in its tail.", "The rest of the states lies in shells that aren't named, such as most elements' outer s, or in no orbital, as between the atoms. Most metals' empty p shells aren't projected on, so their neighbours' counts and shares take in part of that weight.", "The empty d shell of Sr is projected on for the shares, and not for the counts.", "The d shell of Sr is wide enough to take in part of the neighbours' states, so its weight at the Fermi level can be too high."], "structure": {"cell": {"a": 13.449, "b": 7.707, "c": 10.714, "beta": 114.91}, "sites": [["Sr", "8f", 0.1686, 0.0834, 0.2493], ["Pd", "4c", 0.25, 0.25, 0], ["Pd", "8f", 0.0849, 0.2442, 0.5004], ["Al", "4e", 0, 0.3783, 0.25], ["Al", "8f", 0.0595, 0.088, 0.9264], ["Al", "8f", 0.0978, 0.4167, 0.0472], ["Al", "8f", 0.1001, 0.3209, 0.7472], ["Al", "8f", 0.2231, 0.4194, 0.4298]], "relaxed_in": "r²SCAN", "starting_structure": "a calculated one from the Alexandria database"}, "values": {"filled_shells": {"Pd 4d": {"electrons_per_atom": 9.3, "centre_eV": -4.15, "lower_mark_eV": -5.4, "upper_mark_eV": -2.8}, "Al 3p": {"electrons_per_atom": 2.3, "centre_eV": -3.26, "lower_mark_eV": -7.3, "upper_mark_eV": -0.7}}, "states_at_the_fermi_level_per_eV_per_atom": 0.18, "mean_states_per_eV_per_atom_in_ranges_from_the_fermi_level": {"−1.5 to 0 eV": 0.37, "−0.3 to 0 eV": 0.23, "0 to 0.3 eV": 0.13, "0 to 1.5 eV": 0.24}, "shares_at_the_fermi_level_percent": {"Al 3p": 51, "Sr 4d": 26, "Pd 4d": 9, "the rest": 14}, "states_at_the_fermi_level_per_eV_per_atom_of_its_element": {"Sr 4d": 0.33, "Pd 4d": 0.071, "Al 3p": 0.14}}, "ground_state": {"method": "r²SCAN", "program": "our DFT code", "energy_above_hull_meV_per_atom": 3, "magnetic_order": "none"}, "notes_on_the_results": {"notes": ["Within 1.5 eV of the Fermi level the density of states, per eV and atom and averaged over about 0.1 eV, is highest (0.52) at +1.25 eV. Within 1.5 eV of the Fermi level it is lowest (0.076) at +0.50 eV."]}, "run_times": {"this_property": ["Our DFT code, r²SCAN single point with density of states, 2 runs (28 atoms, 6×6×6 k-mesh, 11×11×11 k-mesh for the density of states): 2.9 to 3.1 min each on 16 vCPUs (AMD EPYC).", "Of these, the runs added for the analysis of the shells (methods run: r²SCAN) used 46 vCPU-minutes.", "Of these, the runs added for the analysis of the Fermi level (methods run: r²SCAN) used 50 vCPU-minutes.", "A calculation may also rest on runs that weren't added for it."]}}